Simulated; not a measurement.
{"series": "On the (111) face of a bixbyite oxide, a metal atom takes 2 CH₃COO", "what_changes": "the compound", "about": "These values are gathered from the members' own records, and the series may have further members that aren't given here. A pair of members is compared in the methods that have both. The methods disagree on it if two put it in opposite orders, each by more than any stated margin, and it's otherwise too close to tell if one is within that margin. Signs are counted likewise. A percentage is null where the mean size is within the margin. Agreement between methods doesn't show that they're right.", "quantities": [{"quantity": "the energy to take up the last ligand from its acid, in eV", "methods_and_checks": ["A model of a step in thermal atomic layer etching. Materials and reagents are varied systematically, so this pair needn't be a known or workable etch. Each value is the energy of its equation's right side less the left, so a large positive one is a very unfavourable step. What isn't in square brackets is a gas. Each gas is the one written molecule, though some would condense or form dimers, as those of Al and Ga do strongly. Plane-wave PAW DFT, with no zero-point terms. Learned potentials proposed the structures, r²SCAN+rVV10 converged them, and any other method is a single point on those. RPBE has no dispersion term, so can put a state that dispersion binds, as it does a large adsorbed molecule, far too high. This sort missed our check against whether acetylacetone etches oxide powders continuously, a little or not at all, which tests only an order. Over 9 cases, the energy of an atom's whole removal from one flat face in r²SCAN+rVV10 put 7 of 20 like pairs (35%) in the measured order, where the mark was 75% and chance gives 50%. So these energies alone don't tell which oxides an acid etches. No other acid was tested. Split afterwards, 4 of 6 pairs of one valence were right, but only 3 of the other 14. The likely reason is that these energies lack the entropy of the gas that is used up, and so favour a metal that takes more ligands. With two or more ligands on the atom, one search alone can miss a far lower form. "], "members": [{"member": "In₂O₃", "note": "[In with 1 CH₃COO, 1 H] + CH₃COOH → [In with 2 CH₃COO, 2 H]. With 2 CH₃COO, 1 of the surface's own O has changed site. That state's energy includes this, on which the methods can differ much. By a learned potential, the surface with 2 CH₃COO on its In atom and 2 H on its O atoms is metastable by about 0.6 eV.", "r²SCAN+rVV10": -1.82, "HSE06-D3(BJ)": -1.62, "rev-vdW-DF2": -1.43, "RPBE": -0.4, "ωB97M-V": -1.9}, {"member": "Sc₂O₃", "note": "[Sc with 1 CH₃COO, 1 H] + CH₃COOH → [Sc with 2 CH₃COO, 2 H]. With 2 CH₃COO, 1 of the surface's own O has changed site. That state's energy includes this, on which the methods can differ much. By a learned potential, the surface with 1 CH₃COO on its Sc atom and 1 H on its O atoms is metastable by about 0.6 eV.", "r²SCAN+rVV10": -2.18, "HSE06-D3(BJ)": -2.14, "rev-vdW-DF2": -1.92, "RPBE": -1.14, "ωB97M-V": -2.26}, {"member": "Y₂O₃", "note": "No reliable value was found."}], "agreement": {"margin": 0.03, "all methods but RPBE": {"on_each_member's_sign": {"agree": 2, "disagree": 0}, "on_each_pair's_order": {"agree": 1, "disagree": 0}}, "all methods": {"on_each_member's_sign": {"agree": 2, "disagree": 0}, "on_each_pair's_order": {"agree": 1, "disagree": 0}}, "HSE06-D3(BJ) against r²SCAN+rVV10": {"on_each_member's_sign": {"agree": 2, "disagree": 0}, "on_each_pair's_order": {"agree": 1, "disagree": 0}, "mean_difference": 0.12, "mean_absolute_difference_as_percent_of_the_mean_size": 6.0, "mean_absolute_difference_in_changes_between_members_as_percent_of_their_mean_size": 44.4}, "rev-vdW-DF2 against r²SCAN+rVV10": {"on_each_member's_sign": {"agree": 2, "disagree": 0}, "on_each_pair's_order": {"agree": 1, "disagree": 0}, "mean_difference": 0.325, "mean_absolute_difference_as_percent_of_the_mean_size": 16.3, "mean_absolute_difference_in_changes_between_members_as_percent_of_their_mean_size": 36.1}, "ωB97M-V against r²SCAN+rVV10": {"on_each_member's_sign": {"agree": 2, "disagree": 0}, "on_each_pair's_order": {"agree": 1, "disagree": 0}, "mean_difference": -0.08, "mean_absolute_difference_as_percent_of_the_mean_size": 4.0, "mean_absolute_difference_in_changes_between_members_as_percent_of_their_mean_size": 0.0}, "RPBE against r²SCAN+rVV10": {"on_each_member's_sign": {"agree": 2, "disagree": 0}, "on_each_pair's_order": {"agree": 1, "disagree": 0}, "mean_difference": 1.23, "mean_absolute_difference_as_percent_of_the_mean_size": 61.5, "mean_absolute_difference_in_changes_between_members_as_percent_of_their_mean_size": 105.6}}}]}